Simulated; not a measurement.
{"material": "amorphous B₂O₃ on monolayer MoTe₂", "family": "amorphous insulators on monolayer channels", "design": {"channel": "MoTe2", "host": "B", "guest": null, "share": 0.3, "nitrogen": 0}, "what": "one periodic stack of amorphous B₂O₃ and monolayer MoTe₂, with two interfaces", "formula": "Mo12B72H8O112Te24", "method": "A stack is periodic, with one perfect trigonal prismatic sheet of 12 formula units between the two faces of a film of the insulator. The film was melted and quenched alone by the learned potential PET-MAD, with every mass set to 25 u, and four hydrogens on each face, which extra anions balance (two H₂O in an oxide). Restraints kept it within 21 Å, the anions apart, and each hydrogen on an anion near its face. That potential, with D3's dispersion, laid the sheet on the film and set the stack's height. Then r²SCAN+rVV10 relaxed its atoms for up to about eight steps at Γ, and r²SCAN at one other k-point lined up the sheet and the film's middle by the potentials at their atoms. The insulator's edges are medians over 6 cells of the glass alone, which PET-MAD quenched and r²SCAN relaxed. They are from PBE0 with 1/ε∞ of exact exchange, in one snapshot of PET-MAD's zero-point and 300 K vibrations. The sheet is cut from the 2H crystal, as r²SCAN+rVV10 relaxes that. Its edges are the free sheet's in HSE06, each moved as spin–orbit coupling moves r²SCAN's. The code is our DFT code, but for the crystal, the spin–orbit shifts and the glass's ε∞, which are VASP's.", "check_against_measurements": {"summary": "This method failed its check, against 20 barriers for holes by photoemission on MoS₂ and WS₂ of one or more layers. A change of insulator was 1.31 eV off (root mean square), where 0.5 was allowed and predicting no change gives 1.28. The values were 1.0 eV off, and the worst, one each of TiO₂ and ZnO, 2.5 eV. Three changes of channel on silica were 0.95 eV off, against 0.57. Six conduction edges by internal photoemission were from 0.4 eV too low to 1.4 eV too high. These figures are from before hydrogen was tethered to the anions in the melt. The channel's gap, which the barrier for electrons subtracts, is unchecked, as are the density, the permittivity and the bonds.", "properties": {}}, "caveats": ["The barriers rest on the dipoles of the film's faces, which the potential and the assumed amount of hydrogen set, and the standard errors leave that out. The potential feels no long-range field, and nothing keeps a film unpolarised. So a stack's barriers are for the film's middle, between faces whose own can differ by 2 eV. An insulator that is grown on a sheet may meet it quite differently, and its screening of the sheet's gap isn't included.", "A stack has a gap if r²SCAN gives it over 0.3 eV at its one k-point. The others are averaged in, and the mean is unsound if they are the majority.", "By our own rule, a cell is partly crystallised if its cations' strongest Bragg peak is over half a perfect crystal's. Glassy ones have 0.15 to 0.4 of it, and some lie between.", "The hybrid's gaps of these glasses can miss those of real films by about 2 eV either way. Silica's is 9.9 eV against a measured 8.9 (Afanas'ev and Stesmans, 2000).", "The quick quench leaves defects in some films, such as molecules of water, or silicon with under four anions."], "this_stack": {"electron_barrier_ev": 2.61, "hole_barrier_ev": 6.4, "r2scan_gap_at_one_k_point_ev": 1.535}, "mean_of_all_stacks": {"electron_barrier_ev": 3.037, "hole_barrier_ev": 5.974, "percent_with_a_gap": 100.0}, "partly_crystallised": false, "strongest_bragg_peak_of_the_cations": 0.13, "closest_pair_across_without_hydrogen": {"atoms": "Te–O", "angstrom": 3.46}, "hydrogens_on_no_anion": 0, "quench_ps": 14.1, "structure_from_learned_potential": {"lattice_angstrom": [[12.271, 0.0, 0.0], [-6.135, 10.627, 0.0], [0.0, 0.0, 29.69]], "sites_fractional": [["Mo", 0.1805, 0.6756, 0.0598], ["Te", 0.8459, 0.3424, 0.9993], ["Te", 0.8461, 0.3417, 0.1203], ["Mo", 0.3467, 0.0089, 0.0598], ["Te", 0.0135, 0.6745, 0.9988], ["Te", 0.0143, 0.6762, 0.1202], ["Mo", 0.1801, 0.1748, 0.0593], ["Te", 0.8463, 0.8412, 0.9998], ["Te", 0.8492, 0.8444, 0.1199], ["Mo", 0.3472, 0.5094, 0.0602], ["Te", 0.0135, 0.1758, 0.9989], ["Te", 0.0133, 0.1755, 0.1197], ["Mo", 0.515, 0.8427, 0.0607], ["Te", 0.1809, 0.5095, 0.9989], ["Te", 0.1797, 0.509, 0.1201], ["Mo", 0.5129, 0.3413, 0.0606], ["Te", 0.1806, 0.0079, 0.9986], ["Te", 0.1797, 0.0087, 0.12], ["Mo", 0.6806, 0.6758, 0.0609], ["Te", 0.3476, 0.3426, 0.9995], ["Te", 0.3455, 0.3412, 0.1203], ["Mo", 0.8466, 0.0093, 0.0594], ["Te", 0.5142, 0.6756, 0.0002], ["Te", 0.5143, 0.6759, 0.1213], ["Mo", 0.6791, 0.1755, 0.0598], ["Te", 0.3495, 0.8424, 0.0004], ["Te", 0.347, 0.8427, 0.1206], ["Mo", 0.8469, 0.509, 0.0602], ["Te", 0.5127, 0.1756, 0.9991], ["Te", 0.5123, 0.1738, 0.1205], ["Mo", 0.0143, 0.8421, 0.0594], ["Te", 0.6788, 0.5079, 0.001], ["Te", 0.6804, 0.5085, 0.1213], ["Mo", 0.0133, 0.343, 0.0594], ["Te", 0.6791, 0.0085, 0.9992], ["Te", 0.6813, 0.0103, 0.1204], ["O", 0.4674, 0.1129, 0.8715], ["O", 0.1136, 0.4914, 0.7935], ["O", 0.4127, 0.5359, 0.4984], ["B", 0.637, 0.494, 0.8903], ["O", 0.8165, 0.1508, 0.3709], ["B", 0.3974, 0.6583, 0.8536], ["O", 0.3989, 0.8681, 0.3238], ["B", 0.7041, 0.4795, 0.3437], ["B", 0.455, 0.6375, 0.3827], ["B", 0.0975, 0.5075, 0.6135], ["O", 0.8457, 0.349, 0.344], ["O", 0.4369, 0.4459, 0.6445], ["O", 0.5261, 0.1946, 0.4455], ["O", 0.9631, 0.9442, 0.5618], ["O", 0.7074, 0.7469, 0.8947], ["O", 0.6656, 0.8761, 0.2271], ["B", 0.7966, 0.7112, 0.8935], ["B", 0.3721, 0.133, 0.5273], ["O", 0.7431, 0.7372, 0.2167], ["O", 0.2412, 0.2874, 0.6145], ["O", 0.9236, 0.3042, 0.7855], ["B", 0.2907, 0.9716, 0.2559], ["O", 0.3502, 0.4323, 0.7873], ["B", 0.5369, 0.2776, 0.4789], ["O", 0.488, 0.4973, 0.5661], ["O", 0.6218, 0.2308, 0.6856], ["B", 0.1523, 0.5743, 0.3674], ["O", 0.7515, 0.1912, 0.7342], ["O", 0.6126, 0.3747, 0.891], ["B", 0.0614, 0.9598, 0.7427], ["O", 0.8118, 0.4795, 0.6389], ["B", 0.2529, 0.8537, 0.5587], ["B", 0.0833, 0.1889, 0.4131], ["O", 0.0157, 0.3094, 0.3488], ["B", 0.7129, 0.2703, 0.7177], ["B", 0.4826, 0.7819, 0.7007], ["B", 0.2597, 0.021, 0.3864], ["O", 0.9039, 0.986, 0.6687], ["O", 0.6308, 0.4828, 0.6132], ["B", 0.394, 0.0496, 0.6], ["O", 0.0535, 0.3901, 0.5932], ["B", 0.3661, 0.9564, 0.3305], ["B", 0.065, 0.043, 0.5814], ["B", 0.0662, 0.3939, 0.5478], ["O", 0.808, 0.8164, 0.6164], ["B", 0.2515, 0.095, 0.7852], ["O", 0.6257, 0.4672, 0.38], ["O", 0.0381, 0.0741, 0.394], ["O", 0.2418, 0.7697, 0.9025], ["B", 0.0748, 0.0335, 0.3572], ["O", 0.2336, 0.8463, 0.456], ["O", 0.6609, 0.9622, 0.2986], ["B", 0.8939, 0.5027, 0.6053], ["O", 0.2298, 0.6983, 0.359], ["O", 0.6846, 0.4999, 0.6919], ["O", 0.7047, 0.5604, 0.3052], ["B", 0.2723, 0.3028, 0.7953], ["O", 0.0995, 0.3392, 0.7409], ["B", 0.195, 0.4132, 0.7115], ["O", 0.7161, 0.2087, 0.2887], ["O", 0.5476, 0.5309, 0.8844], ["B", 0.906, 0.6252, 0.786], ["O", 0.8363, 0.5345, 0.3588], ["B", 0.7583, 0.3891, 0.4691], ["O", 0.6523, 0.9445, 0.3763], ["O", 0.1972, 0.6418, 0.4637], ["O", 0.3847, 0.9361, 0.8207], ["O", 0.2015, 0.4956, 0.3672], ["O", 0.0903, 0.0378, 0.6261], ["O", 0.2695, 0.7806, 0.5277], ["O", 0.6422, 0.0773, 0.6426], ["O", 0.9139, 0.7345, 0.5753], ["B", 0.1506, 0.732, 0.87], ["B", 0.0704, 0.5669, 0.8092], ["B", 0.2783, 0.6109, 0.6691], ["O", 0.7182, 0.7765, 0.749], ["O", 0.0039, 0.6626, 0.5219], ["B", 0.6938, 0.0676, 0.3841], ["O", 0.6287, 0.8817, 0.7883], ["B", 0.2259, 0.2622, 0.5701], ["O", 0.1728, 0.2973, 0.3907], ["O", 0.8576, 0.4742, 0.561], ["O", 0.9204, 0.7991, 0.8884], ["O", 0.0364, 0.1988, 0.4534], ["B", 0.7459, 0.9875, 0.7913], ["B", 0.1316, 0.3683, 0.3701], ["O", 0.8508, 0.9799, 0.7802], ["O", 0.5231, 0.928, 0.874], ["B", 0.4465, 0.5478, 0.4546], ["O", 0.2467, 0.3578, 0.6869], ["B", 0.7045, 0.4852, 0.6477], ["O", 0.9925, 0.5871, 0.7819], ["O", 0.1431, 0.1432, 0.5553], ["B", 0.805, 0.9105, 0.6407], ["B", 0.1494, 0.5273, 0.4832], ["O", 0.6162, 0.1044, 0.402], ["O", 0.7875, 0.8918, 0.3368], ["B", 0.6985, 0.9263, 0.3363], ["B", 0.6555, 0.9629, 0.2532], ["O", 0.8117, 0.5911, 0.7557], ["O", 0.1869, 0.0352, 0.3552], ["O", 0.4362, 0.2469, 0.5057], ["O", 0.0963, 0.0237, 0.7032], ["B", 0.5725, 0.1313, 0.6565], ["O", 0.7506, 0.4922, 0.2307], ["O", 0.5066, 0.7031, 0.8787], ["O", 0.3138, 0.5332, 0.854], ["B", 0.0445, 0.379, 0.7719], ["B", 0.9103, 0.5395, 0.5223], ["B", 0.7305, 0.3017, 0.3165], ["B", 0.632, 0.2031, 0.4274], ["B", 0.8832, 0.9327, 0.3056], ["O", 0.2819, 0.3518, 0.5372], ["B", 0.2314, 0.7555, 0.484], ["B", 0.666, 0.1692, 0.2458], ["O", 0.3491, 0.109, 0.8108], ["O", 0.1359, 0.8413, 0.5669], ["O", 0.8607, 0.9208, 0.2606], ["O", 0.434, 0.7125, 0.3541], ["O", 0.875, 0.4794, 0.4815], ["O", 0.1047, 0.8107, 0.8605], ["O", 0.3481, 0.9278, 0.5878], ["B", 0.98, 0.7697, 0.8551], ["B", 0.2949, 0.436, 0.8284], ["O", 0.2493, 0.0357, 0.4313], ["O", 0.4233, 0.6256, 0.4275], ["B", 0.0201, 0.7479, 0.5546], ["O", 0.3864, 0.7234, 0.6708], ["O", 0.0188, 0.5548, 0.618], ["O", 0.661, 0.3538, 0.3222], ["O", 0.5054, 0.487, 0.4369], ["O", 0.7612, 0.5862, 0.8964], ["O", 0.9061, 0.699, 0.8207], ["B", 0.0278, 0.0143, 0.6657], ["O", 0.2557, 0.2038, 0.7713], ["O", 0.1162, 0.4208, 0.4575], ["O", 0.2182, 0.5735, 0.6285], ["O", 0.3079, 0.0186, 0.5062], ["B", 0.753, 0.4917, 0.7269], ["O", 0.965, 0.748, 0.2285], ["O", 0.5624, 0.9092, 0.6947], ["B", 0.2666, 0.9683, 0.4643], ["B", 0.726, 0.5288, 0.2663], ["O", 0.3585, 0.0195, 0.2918], ["O", 0.7597, 0.1005, 0.8026], ["B", 0.7547, 0.8421, 0.2358], ["B", 0.4321, 0.8694, 0.8417], ["B", 0.396, 0.4601, 0.5348], ["B", 0.8149, 0.201, 0.7735], ["O", 0.2171, 0.3073, 0.8365], ["B", 0.8941, 0.2658, 0.3556], ["B", 0.3101, 0.3678, 0.6481], ["O", 0.2288, 0.5369, 0.7063], ["O", 0.0049, 0.9893, 0.319], ["B", 0.8369, 0.873, 0.7595], ["O", 0.3774, 0.7432, 0.8316], ["B", 0.0603, 0.3033, 0.4776], ["O", 0.6522, 0.2436, 0.2159], ["O", 0.2264, 0.9269, 0.2219], ["B", 0.6365, 0.9712, 0.6585], ["B", 0.6168, 0.7913, 0.7578], ["O", 0.9401, 0.8653, 0.7495], ["B", 0.3998, 0.0499, 0.8342], ["B", 0.9074, 0.4832, 0.3605], ["B", 0.5513, 0.5122, 0.3932], ["O", 0.1513, 0.9808, 0.7744], ["O", 0.7494, 0.3034, 0.4366], ["B", 0.5158, 0.4727, 0.6082], ["O", 0.458, 0.097, 0.6392], ["B", 0.8945, 0.8321, 0.5849], ["O", 0.0221, 0.2883, 0.5217], ["O", 0.5191, 0.5822, 0.3655], ["O", 0.1272, 0.5121, 0.5286], ["O", 0.0265, 0.5312, 0.3739], ["O", 0.5062, 0.7223, 0.7349], ["B", 0.5846, 0.6567, 0.8864], ["O", 0.7022, 0.9226, 0.6376], ["O", 0.3835, 0.1355, 0.573], ["O", 0.3455, 0.9881, 0.3716], ["O", 0.6524, 0.3794, 0.4882], ["O", 0.6366, 0.051, 0.2317], ["B", 0.3553, 0.7575, 0.3478], ["O", 0.1096, 0.6177, 0.8512], ["O", 0.7615, 0.387, 0.7364], ["H", 0.6852, 0.3328, 0.2237], ["H", 0.0528, 0.8136, 0.2259], ["H", 0.961, 0.6692, 0.2225], ["H", 0.8227, 0.7366, 0.2202], ["H", 0.5309, 0.3055, 0.8829], ["H", 0.2627, 0.8516, 0.9136], ["H", 0.5527, 0.8733, 0.8851], ["H", 0.5148, 0.0749, 0.883]]}, "structure_after_r2scan": {"lattice_angstrom": [[12.271, 0.0, 0.0], [-6.135, 10.627, 0.0], [0.0, 0.0, 29.69]], "sites_fractional": [["Mo", 0.1927, 0.731, 0.0588], ["Te", 0.8586, 0.398, 0.9982], ["Te", 0.8587, 0.3984, 0.1193], ["Mo", 0.3584, 0.0664, 0.0588], ["Te", 0.0265, 0.7319, 0.9982], ["Te", 0.0262, 0.7319, 0.1187], ["Mo", 0.1919, 0.2311, 0.0585], ["Te", 0.8594, 0.899, 0.9983], ["Te", 0.8598, 0.8996, 0.119], ["Mo", 0.3592, 0.5655, 0.0587], ["Te", 0.0258, 0.2323, 0.9979], ["Te", 0.0258, 0.232, 0.1192], ["Mo", 0.5275, 0.8989, 0.0588], ["Te", 0.1925, 0.5647, 0.998], ["Te", 0.1926, 0.565, 0.1194], ["Mo", 0.5261, 0.3983, 0.0586], ["Te", 0.1924, 0.0653, 0.9976], ["Te", 0.1922, 0.0657, 0.1196], ["Mo", 0.6924, 0.7318, 0.0589], ["Te", 0.3591, 0.3985, 0.9981], ["Te", 0.3592, 0.3981, 0.119], ["Mo", 0.859, 0.0662, 0.0586], ["Te", 0.5261, 0.7317, 0.9982], ["Te", 0.5263, 0.7319, 0.1196], ["Mo", 0.6916, 0.231, 0.0589], ["Te", 0.3599, 0.8997, 0.9991], ["Te", 0.36, 0.8991, 0.1192], ["Mo", 0.8589, 0.565, 0.0585], ["Te", 0.5256, 0.2315, 0.9981], ["Te", 0.5251, 0.232, 0.1194], ["Mo", 0.027, 0.8995, 0.0586], ["Te", 0.6923, 0.5656, 0.9984], ["Te", 0.6924, 0.5645, 0.1194], ["Mo", 0.026, 0.3988, 0.0587], ["Te", 0.6925, 0.0654, 0.9979], ["Te", 0.6929, 0.0653, 0.1196], ["O", 0.3923, 0.0765, 0.8846], ["O", 0.0786, 0.4549, 0.7924], ["O", 0.4361, 0.5639, 0.5042], ["B", 0.5906, 0.4892, 0.8799], ["O", 0.8439, 0.1655, 0.3816], ["B", 0.406, 0.6906, 0.8324], ["O", 0.4507, 0.8818, 0.3252], ["B", 0.7341, 0.4825, 0.357], ["B", 0.4993, 0.6545, 0.3875], ["B", 0.0441, 0.4621, 0.6135], ["O", 0.881, 0.358, 0.3483], ["O", 0.383, 0.4061, 0.6487], ["O", 0.5398, 0.1475, 0.4593], ["O", 0.9898, 0.9499, 0.5585], ["O", 0.6924, 0.7471, 0.887], ["O", 0.6865, 0.8697, 0.2406], ["B", 0.7692, 0.6956, 0.8862], ["B", 0.3558, 0.1083, 0.5249], ["O", 0.7416, 0.7175, 0.2215], ["O", 0.206, 0.3041, 0.5997], ["O", 0.8788, 0.2775, 0.7829], ["B", 0.2862, 0.954, 0.2603], ["O", 0.3107, 0.4084, 0.7669], ["B", 0.5344, 0.2421, 0.4829], ["O", 0.4657, 0.5074, 0.5772], ["O", 0.5805, 0.2032, 0.6958], ["B", 0.1934, 0.5853, 0.3656], ["O", 0.6767, 0.1436, 0.7518], ["O", 0.5471, 0.3648, 0.8817], ["B", 0.0554, 0.9327, 0.7336], ["O", 0.7681, 0.4591, 0.6516], ["B", 0.256, 0.8362, 0.5593], ["B", 0.1194, 0.1912, 0.4096], ["O", 0.0463, 0.3138, 0.3564], ["B", 0.653, 0.2327, 0.7336], ["B", 0.4523, 0.7569, 0.68], ["B", 0.2974, 0.0262, 0.3833], ["O", 0.928, 0.0065, 0.664], ["O", 0.5945, 0.477, 0.6268], ["B", 0.3983, 0.0358, 0.5969], ["O", 0.9982, 0.363, 0.5833], ["B", 0.4036, 0.9603, 0.3287], ["B", 0.091, 0.0516, 0.5765], ["B", 0.0526, 0.3737, 0.5428], ["O", 0.8175, 0.8458, 0.6095], ["B", 0.199, 0.0736, 0.7911], ["O", 0.666, 0.4805, 0.3959], ["O", 0.0766, 0.0822, 0.3868], ["O", 0.2559, 0.7564, 0.8933], ["B", 0.1184, 0.0419, 0.3513], ["O", 0.2374, 0.8301, 0.4534], ["O", 0.7299, 0.9857, 0.3094], ["B", 0.8475, 0.4744, 0.6176], ["O", 0.2754, 0.708, 0.3558], ["O", 0.633, 0.4626, 0.7054], ["O", 0.724, 0.5542, 0.3184], ["B", 0.2421, 0.2929, 0.7897], ["O", 0.0481, 0.303, 0.737], ["B", 0.1432, 0.3727, 0.7071], ["O", 0.7314, 0.2089, 0.2994], ["O", 0.5141, 0.5422, 0.8754], ["B", 0.8823, 0.602, 0.79], ["O", 0.8699, 0.5397, 0.3678], ["B", 0.7557, 0.3648, 0.4792], ["O", 0.7227, 0.9452, 0.386], ["O", 0.2005, 0.6263, 0.462], ["O", 0.355, 0.9525, 0.8169], ["O", 0.2383, 0.5031, 0.3685], ["O", 0.1155, 0.0591, 0.6217], ["O", 0.2629, 0.7619, 0.5264], ["O", 0.6535, 0.0898, 0.6518], ["O", 0.9234, 0.7429, 0.583], ["B", 0.1499, 0.7183, 0.8681], ["B", 0.0468, 0.5406, 0.8076], ["B", 0.2322, 0.5702, 0.6654], ["O", 0.7207, 0.7479, 0.7192], ["O", 0.9955, 0.6358, 0.5373], ["B", 0.7388, 0.0588, 0.3973], ["O", 0.6391, 0.8689, 0.7533], ["B", 0.2319, 0.2692, 0.5595], ["O", 0.2124, 0.3053, 0.3917], ["O", 0.8159, 0.4643, 0.5728], ["O", 0.8964, 0.7715, 0.8888], ["O", 0.0635, 0.19, 0.4498], ["B", 0.7548, 0.9463, 0.7727], ["B", 0.1674, 0.3764, 0.3736], ["O", 0.845, 0.9113, 0.7716], ["O", 0.5231, 0.9599, 0.8576], ["B", 0.4783, 0.5732, 0.4614], ["O", 0.173, 0.3083, 0.6766], ["B", 0.6608, 0.4647, 0.6612], ["O", 0.9521, 0.5449, 0.7847], ["O", 0.1727, 0.1449, 0.5478], ["B", 0.8209, 0.9315, 0.6399], ["B", 0.1538, 0.5114, 0.4813], ["O", 0.6527, 0.066, 0.4239], ["O", 0.8397, 0.8855, 0.3391], ["B", 0.7622, 0.9333, 0.3437], ["B", 0.6917, 0.9656, 0.2654], ["O", 0.7754, 0.5631, 0.7649], ["O", 0.2344, 0.0513, 0.3513], ["O", 0.4224, 0.217, 0.5004], ["O", 0.1069, 0.0117, 0.6977], ["B", 0.5629, 0.1223, 0.6614], ["O", 0.7104, 0.4573, 0.2422], ["O", 0.5061, 0.7311, 0.8618], ["O", 0.3335, 0.5676, 0.8228], ["B", 0.0011, 0.3452, 0.7705], ["B", 0.8893, 0.5202, 0.536], ["B", 0.753, 0.3026, 0.3273], ["B", 0.6525, 0.165, 0.444], ["B", 0.9247, 0.9241, 0.3037], ["O", 0.3061, 0.3563, 0.5282], ["B", 0.2327, 0.7398, 0.4822], ["B", 0.672, 0.1577, 0.258], ["O", 0.2742, 0.0909, 0.8269], ["O", 0.1429, 0.8225, 0.5745], ["O", 0.8895, 0.9013, 0.2604], ["O", 0.4813, 0.7247, 0.356], ["O", 0.8657, 0.4595, 0.4954], ["O", 0.0881, 0.7848, 0.8707], ["O", 0.3611, 0.9161, 0.5834], ["B", 0.9682, 0.7511, 0.8586], ["B", 0.2933, 0.4517, 0.809], ["O", 0.2718, 0.0272, 0.4279], ["O", 0.4592, 0.6477, 0.4312], ["B", 0.0222, 0.735, 0.5648], ["O", 0.334, 0.6868, 0.6633], ["O", 0.9656, 0.4996, 0.6309], ["O", 0.6839, 0.3509, 0.3401], ["O", 0.5419, 0.5129, 0.4484], ["O", 0.7191, 0.5681, 0.8812], ["O", 0.9138, 0.7009, 0.818], ["B", 0.0484, 0.0248, 0.6609], ["O", 0.2006, 0.1773, 0.7733], ["O", 0.1224, 0.4072, 0.4544], ["O", 0.1666, 0.5205, 0.6261], ["O", 0.2826, 0.992, 0.5059], ["B", 0.7028, 0.4562, 0.7406], ["O", 0.9492, 0.6968, 0.2383], ["O", 0.509, 0.8831, 0.671], ["B", 0.267, 0.9511, 0.462], ["B", 0.7163, 0.5092, 0.2785], ["O", 0.3784, 0.0052, 0.2892], ["O", 0.787, 0.0594, 0.791], ["B", 0.7708, 0.8273, 0.2412], ["B", 0.4227, 0.8959, 0.8295], ["B", 0.4042, 0.4756, 0.5373], ["B", 0.7798, 0.1601, 0.7753], ["O", 0.2255, 0.3354, 0.8315], ["B", 0.925, 0.2737, 0.3628], ["B", 0.2559, 0.3417, 0.6416], ["O", 0.1941, 0.5009, 0.7039], ["O", 0.0502, 0.9894, 0.3135], ["B", 0.8341, 0.8231, 0.7404], ["O", 0.3834, 0.7774, 0.8127], ["B", 0.0731, 0.289, 0.4738], ["O", 0.6352, 0.2169, 0.2294], ["O", 0.199, 0.9046, 0.2336], ["B", 0.6276, 0.9689, 0.6573], ["B", 0.6243, 0.7728, 0.725], ["O", 0.9406, 0.8236, 0.7278], ["B", 0.3411, 0.0375, 0.843], ["B", 0.9448, 0.4933, 0.3632], ["B", 0.5928, 0.5299, 0.4054], ["O", 0.1197, 0.9574, 0.7731], ["O", 0.7615, 0.2776, 0.4512], ["B", 0.4792, 0.4619, 0.6179], ["O", 0.4594, 0.0855, 0.6359], ["B", 0.9101, 0.8464, 0.5843], ["O", 0.0274, 0.2702, 0.5172], ["O", 0.5654, 0.5973, 0.3747], ["O", 0.1308, 0.493, 0.5264], ["O", 0.0687, 0.5489, 0.3704], ["O", 0.514, 0.7054, 0.7019], ["B", 0.5681, 0.6707, 0.8758], ["O", 0.7134, 0.9324, 0.6487], ["O", 0.3804, 0.117, 0.57], ["O", 0.3873, 0.9974, 0.37], ["O", 0.6429, 0.352, 0.4919], ["O", 0.6554, 0.0428, 0.2458], ["B", 0.403, 0.7689, 0.3474], ["O", 0.1121, 0.6122, 0.8432], ["O", 0.697, 0.3466, 0.7539], ["H", 0.6586, 0.3052, 0.2355], ["H", 0.0276, 0.7771, 0.2365], ["H", 0.9583, 0.6454, 0.2157], ["H", 0.8146, 0.7045, 0.2226], ["H", 0.4574, 0.3091, 0.8827], ["H", 0.2726, 0.8239, 0.914], ["H", 0.5594, 0.9092, 0.867], ["H", 0.4562, 0.0542, 0.8908]]}, "definitions": "The barrier for holes is the channel's valence edge less the insulator's, and that for electrons is the insulator's conduction edge less the channel's. By our own rule, the glass's valence edge passes over one filled level for every 20 anions, which in oxides usually puts it 0.2 to 0.7 eV under the highest, and with nitrogen can put it further. Its conduction edge passes over up to as many empty levels that are spread over fewer than ten atoms.", "run_times": ["r²SCAN and HSE06 on the channel in our DFT code, 2 runs (3 to 12 atoms): 17 to 235 s each on 16 vCPUs (AMD EPYC, Intel Xeon).", "melt, quench and vibrations of the glass with PET-MAD, 6 runs (130 atoms): 1,594 to 1,760 s each on 4 vCPUs (Intel Xeon).", "r²SCAN relaxation of the glass in our DFT code, 6 runs (130 atoms): 505 to 1,236 s each on 16 vCPUs (AMD EPYC, Intel Xeon).", "levels of the glass in our DFT code, once with HSE06 and twice with dielectric-dependent PBE0, 6 runs (130 atoms): 222 to 370 s each on 16 vCPUs (AMD EPYC, Intel Xeon).", "melt and quench of the film with PET-MAD, 16 runs (192 atoms): 2,546 to 3,431 s each on 4 vCPUs (AMD EPYC).", "relaxation of the sheet on the film with PET-MAD and D3, 16 runs (228 atoms): 662 to 949 s each on 4 vCPUs (AMD EPYC).", "r²SCAN+rVV10 relaxation of the stack in our DFT code, 16 runs (228 atoms): 92 to 253 s each on 16 vCPUs (AMD EPYC, Intel Xeon)."]}